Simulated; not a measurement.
{"formula": "Cu2Al2Te3Se", "space_group": "C2", "property": "point defect", "of": {"defect": "Cu vacancy"}, "method": {"name": "HSE06 supercell at one k-point, with the atoms held where r²SCAN+rVV10 left them after a search in PBEsol, and corrected for its size", "program": "VASP 6.6.1, with our DFT code for the band gap and the permittivities, and pydefect 0.10.1 for the correction", "known_error": "This sort of defect wasn't checked systematically, but donors' levels deeper than 0.1 eV were 0.3 eV from measured ones on average, and anion vacancies' 0.5 eV."}, "notes": ["Charges from +1 to −1 were calculated, in a supercell of 48 atoms whose images lie 11.0 Å apart. There, at one mean-value k-point, away from Γ, VASP relaxed six defect structures with PBEsol, and then, with r²SCAN+rVV10, the best at each charge that the defect held. A relaxation stops, often at its first step in the second functional, once it is predicted to gain under 4 meV more in the first or 8 meV in the second, and that gain is counted. One that runs out of steps may have up to 50 meV left. The size correction (after Kumagai and Oba) uses a static permittivity of 9.7 to 10.1 by axis.", "A shallow level's depth isn't the hybrid's own, since the model takes its mass and permittivity from the study in r²SCAN.", "The remaining notes are on the crystal's structure and ground state.", "r²SCAN+rVV10 puts Cu's and Ag's filled d levels too high, so such a compound's gap is typically 0.6 to 1.1 eV too narrow, and can close."], "caution": "Some of these results are doubtful; see the notes after them.", "values": {"host_band_gap_eV": 2.05, "stable_charges": [0, -1], "transition_levels": [{"charges": "0/-1", "above_valence_band_eV": 0.06, "below_conduction_band_eV": 1.99, "kind": "shallow acceptor"}]}, "structure": {"cell": {"a": 13.076, "b": 5.901, "c": 5.909, "beta": 116.39}, "sites": [["Cu", "4c", 0.1195, 0, 0.8569], ["Al", "4c", 0.1204, 0.474, 0.3827], ["Te", "2a", 0, 0.7421, 0], ["Te", "4c", 0.2498, 0.7359, 0.7594], ["Se", "2b", 0, 0.236, 0.5]], "relaxed_in": "r²SCAN+rVV10", "starting_structure": "a calculated one from the Open Quantum Materials Database"}, "ground_state": {"method": "r²SCAN+rVV10", "program": "our DFT code", "energy_above_hull_meV_per_atom": 13, "magnetic_order": "none"}, "notes_on_the_results": {"notes": ["VASP then ran HSE06 on two of the defect's structures and on the perfect cell, with the atoms held. Those are the states that were stable in r²SCAN or might become so, and the hybrid hasn't tested any other charge. The valence-band top is the perfect cell's highest level, moved by r²SCAN's step from its k-point to the true top, and the gap of 2.0 eV is HSE06's by our DFT code. These values leave out spin–orbit coupling, which narrows the ground state's gap by 0.10 eV.", "As the Fermi level rises through the gap, the defect's charge goes from 0 to −1. (0/−1) is shallow: no deeper state of its hole was found, and a hydrogen-like model with a calculated band mass of 0.43 free-electron masses binds it by roughly 0.06 eV. No positive state was found to be stable in the gap.", "Counting from the valence-band top, the study from r²SCAN+rVV10's energies, in the same gap, has (0/−1) shallow, about 0.06 eV from the valence-band top by a hydrogen-like model.", "At a charge of −1, its nearest Se (at first 2.43 Å away) moves about 0.05 Å inwards, and its 3 nearest Te (at first 2.57 Å away) move about 0.15 Å inwards.", "In HSE06 some of the charge is in a band at a charge of 0, so that state is left out.", "These further numbers aren't settled. A state at a charge of 0 isn't counted, since some of the charge is in a band. If it is counted, then by HSE06's own states, at 0 and −1, (0/−1) lies 0.04 eV above the valence-band top. The energy of so spread a hole depends on the cell. At its one k-point, the perfect crystal's highest filled level lies 0.20 eV below the valence-band top, and the hole gains up to 0.11 eV by exchange with itself."]}, "run_times": {"this_property": ["Our DFT code, r²SCAN single point, 2 runs (8 atoms): 12 s (48 k-points) and 21 s (200 k-points) on 4 vCPUs (AMD EPYC).", "Our DFT code, r²SCAN single point with band energies, 3 runs (8 atoms): from 11 s (48 k-points, bands at 20 k-points) to 24 s (48 k-points, bands at 106 k-points) on 4 vCPUs (AMD EPYC), summing to 57 s.", "Our DFT code, HSE06 single point with band energies (8 atoms, 75 k-points, bands at 3 k-points): 2.0 min on 16 vCPUs (AMD EPYC).", "Our DFT code, r²SCAN DFPT Γ-point phonons, permittivity and Born charges with their ground state (8 atoms, 128 k-points, further k-points of its own for the field's response): 1.7 min on 16 vCPUs (AMD EPYC).", "pydefect, finite-size charge corrections, 6 runs: 2 to 3 s each on 4 vCPUs (AMD EPYC), summing to 16 s.", "Its runs, timed or not, include those on the perfect crystal, and the semilocal search for the defect's structures."]}}